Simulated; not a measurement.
{"material": "amorphous W₄₀Ni₂₅P₂₅B₁₀", "nominal_atomic_percent": {"B": 10.0, "Ni": 25.0, "P": 25.0, "W": 40.0}, "how_its_cells_were_made": "The learned potential PET-MAD-S 1.6 cooled 6 melts of about 100 atoms (starting temperature 4100 to 4500 K) at 110 to 120 K/ps, with its pressure corrected to DFT's, to 45% of their starting temperature, and then to 300 K in a few ps. VASP, in r²SCAN at one k-point, without spin, then relaxed each glass's atoms and volume at 0 K. So fast a quench leaves more disorder than a real glass has, and the composition may really crystallise or unmix.", "cell": "Number 6 of 6. One cell's values scatter about the glass's.", "atoms_in_the_cell": {"B": 10, "Ni": 26, "P": 26, "W": 41}, "structure": {"method": "A learned potential's quench, relaxed in r²SCAN by VASP.", "cubic_cell_side_angstrom": 11.021, "positions_angstrom": {"B": [[9.33, 8.47, 3.77], [0.78, 4.97, 0.54], [3.22, 0.81, 6.4], [4.17, 0.98, 7.89], [4.07, 8.65, 3.43], [9.09, 4.88, 9.59], [7.19, 6.22, 0.87], [0.69, 6.91, 4.95], [0.76, 6.06, 2.02], [10.75, 9.39, 6.58]], "Ni": [[2.5, 3.51, 6.15], [7.33, 0.6, 7.32], [5.1, 10.89, 6.25], [9.46, 9.06, 9.42], [1.98, 7.59, 9.19], [9.58, 10.7, 7.61], [2.42, 4.68, 8.57], [3.08, 9.82, 10.36], [10.04, 7.68, 5.91], [2.66, 7.5, 0.58], [3.51, 5.79, 6.76], [0.69, 2.45, 4.75], [10.52, 4.44, 5.45], [0.33, 7.98, 1.62], [1.58, 5.12, 4.36], [0.08, 5.65, 9.68], [8.71, 3.14, 2.05], [8.22, 0.86, 3.48], [10.06, 0.56, 9.97], [3.17, 1.61, 4.57], [5.54, 2.32, 8.76], [7.41, 9.42, 10.86], [1.17, 0.11, 0.14], [2.14, 1.4, 8.0], [5.96, 8.67, 7.55], [5.6, 1.27, 4.12]], "P": [[6.89, 9.81, 6.02], [9.49, 8.27, 0.45], [4.51, 4.22, 7.92], [7.41, 10.35, 1.97], [10.75, 7.63, 8.21], [2.37, 5.68, 10.49], [6.69, 2.29, 2.47], [7.27, 2.8, 6.93], [1.64, 2.93, 9.49], [3.9, 7.51, 7.97], [10.56, 1.27, 1.02], [8.55, 5.3, 5.09], [5.71, 1.87, 10.93], [4.59, 8.18, 1.28], [3.67, 5.87, 4.64], [2.26, 3.15, 3.34], [4.13, 0.11, 2.98], [9.62, 2.92, 4.04], [10.97, 1.28, 8.13], [8.08, 10.87, 9.29], [5.25, 4.58, 1.76], [7.19, 6.95, 7.6], [1.14, 8.95, 10.89], [5.73, 6.1, 10.46], [10.5, 0.63, 4.13], [1.27, 5.37, 6.64]], "W": [[10.95, 3.68, 7.9], [7.96, 6.95, 9.94], [7.33, 4.1, 0.1], [5.02, 8.36, 9.92], [7.3, 3.15, 4.62], [9.83, 10.2, 2.03], [0.09, 4.0, 2.5], [10.28, 3.29, 10.78], [3.41, 1.21, 10.18], [4.39, 4.02, 10.56], [2.8, 5.06, 1.81], [7.83, 7.9, 2.23], [2.97, 9.98, 4.81], [4.66, 3.86, 4.03], [0.93, 0.16, 6.1], [1.64, 8.05, 6.52], [7.49, 7.56, 5.06], [4.21, 2.21, 1.83], [9.03, 10.13, 5.21], [1.39, 0.8, 2.74], [2.51, 9.69, 1.87], [6.81, 4.7, 8.61], [4.9, 2.48, 6.29], [6.23, 5.29, 6.01], [7.95, 1.19, 0.41], [0.41, 9.13, 4.16], [7.36, 5.25, 2.89], [6.01, 9.64, 3.79], [5.27, 6.83, 3.11], [1.75, 2.67, 0.84], [4.51, 7.95, 5.59], [10.12, 6.43, 3.53], [0.84, 9.96, 8.69], [9.48, 1.93, 6.23], [5.6, 10.8, 9.28], [9.29, 5.76, 7.53], [8.54, 2.64, 8.9], [9.53, 5.73, 0.9], [2.24, 7.42, 3.35], [5.13, 10.51, 0.87], [3.32, 9.86, 7.75]]}}, "density": {"method": "The volume that VASP's r²SCAN gave after the learned potential's quench.", "known_error": "Against 31 measured amorphous metals it was 3% high on average, and its root-mean-square error in a change was 9%.", "g_per_cm3": 12.4}, "resistivity": {"method": "Calculated by the Kubo–Greenwood formula, in r²SCAN without spin, by our plane-wave PAW DFT code, at 500 eV on a shifted 3×3×3 mesh. The formula's delta function is broadened to a half-width of 0.1 eV at 1/e of its height. The conductivity is averaged over the axes. The structure is VASP's relaxed one, with no thermal motion, so the temperature enters only by the Fermi function. Spin–orbit coupling, localisation beyond the cell, and a real sample's impurities, voids and surfaces are left out.", "known_error": "It narrowly missed our bar on 93 measured amorphous metals with under 40% of Mn, Fe and Co. It was about 10% low on average, and the root-mean-square error of the logarithm was 26% (32% among films), against 53% for one constant. By a split made afterwards, the 71 that are based on transition metals give 21% against 28%, with 83% of clearly different pairs in the right order, where our bar is 85%. All ten that measure over 300 µΩ cm came out at 0.4 to 0.7 of that. Only one of the 93 held nitrogen, and none was a boride or phosphide of an early transition metal.", "cautions": ["Some of these results are doubtful; see the notes after them."], "at_300_k_microohm_cm": 193.0, "at_other_broadenings_microohm_cm": {"0.05 eV": 205.0, "0.2 eV": 186.0, "0.4 eV": 180.0}, "notes_on_the_results": {"cautions": ["In this cell, the program found no broadening at which the conductivity is level at 300 K.", "Among the checked alloys that were calculated at 100 to 200 µΩ cm, one constant did as well as this method (22%), so a small difference from another such alloy may not be real."]}}, "density_of_states": {"method": "Our sums over the same levels, in r²SCAN without spin, by our plane-wave PAW DFT code, each broadened by exp(−x²/s²) with s = 0.15 eV, and counting both spins.", "known_error": "It wasn't checked against measurements. A measured Sommerfeld coefficient is larger than the bare one, by the electrons' coupling to vibrations and spins.", "at_the_fermi_level_per_ev_and_atom": 0.48}, "run_times": ["r²SCAN ground state and Kubo–Greenwood sums in our DFT code (103 atoms): 224 s on 16 vCPUs (AMD EPYC)."]}